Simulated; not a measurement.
{"formula": "MgSiP2", "space_group": "I-42d", "property": "surface energy and band edges", "of": {"face": "(1 0 1)", "termination": "half a plane of P, with Mg at 0.62 Å beneath it as cut"}, "method": {"name": "r²SCAN on a slab", "program": "dft"}, "notes": ["The cut leaves half of one plane on each side, and a face that ends in a whole plane can have very different values.", "The cut breaks 9.0 Mg–P (2.54 Å) and 3.0 Si–P (2.25 Å) bonds per nm², for the two new faces together.", "The slab is bare and stoichiometric. A learned potential (PET-OMat) chose its cut and starting positions, from which r²SCAN relaxed it.", "The remaining notes are on the crystal's structure and ground state.", "The gap in r²SCAN is typically 20 to 30% too narrow, by our tests."], "caution": "Some of these results are doubtful; see the notes after them.", "values": {"surface_energy_J_per_m2": null, "ionisation_energy_eV": null, "electron_affinity_eV": null}, "structure": {"cell": {"a": 5.721, "c": 10.195}, "sites": [["Mg", "4a", 0, 0, 0], ["Si", "4b", 0, 0, 0.5], ["P", "8d", 0.2927, 0.25, 0.125]], "relaxed_in": "r²SCAN", "starting_structure": "a calculated one from the Open Quantum Materials Database", "slab": {"atoms": 48, "thickness_A": 15.0, "surface_cell": {"a": 5.72, "b": 11.69, "gamma": 90.0}}}, "ground_state": {"method": "r²SCAN", "program": "dft", "energy_above_hull_meV_per_atom": 0, "magnetic_order": "none"}, "notes_on_the_results": {"notes": ["More than 3.5 Å below the face, neighbouring atoms move 0.5 Å against each other as the slab relaxes, so it may no longer be a piece of this crystal. So its figures are unreliable, and none is given as a value."], "on_the_method": {"known_error": "None applies, since it gives no value."}}, "run_times": {"this_property": ["The learned potential PET-OMat, first guess at the structure, which DFT may not use (8 atoms): 16 s on 4 vCPUs (AMD EPYC).", "The learned potential PET-OMat, screening and relaxations of candidate slabs, 3 runs (at most 128 atoms): from 61 s (1 face) to 6.4 min (13 faces) on 16 vCPUs (AMD EPYC), summing to 8.9 min.", "r²SCAN relaxation in a fixed cell, 7 runs (cell with vacuum): from 21 s (24 atoms, 9 k-points, 4 steps) to 14 min (80 atoms, 12 k-points, 5 steps) on 16 vCPUs, summing to 26 min.", "r²SCAN single point, 11 runs: from 5 s (8 atoms, 80 k-points) to 44 s (8 atoms, 1,170 k-points) on 4 vCPUs (AMD EPYC), summing to 3.8 min.", "r²SCAN single point, 15 runs: from 14 s (48 atoms, 6 k-points, cell with vacuum) to 8.1 min (80 atoms, 54 k-points, cell with vacuum) on 16 vCPUs, summing to 23 min.", "r²SCAN single point with band energies, 3 runs (cell with vacuum): from 50 s (40 atoms, 16 k-points, bands at 20 k-points) to 5.0 min (80 atoms, 15 k-points, bands at 17 k-points) on 16 vCPUs, summing to 10 min.", "r²SCAN single point with band energies (8 atoms, 75 k-points, bands at 1 k-point): 4 s on 4 vCPUs (AMD EPYC).", "HSE06 single point with band energies (8 atoms, 75 k-points, bands at 3 k-points): 37 s on 16 vCPUs (Intel Xeon).", "HSE06 single point, 3 runs (cell with vacuum): from 59 s (24 atoms, 4 k-points) to 6.7 min (48 atoms, 6 k-points) on 16 vCPUs (AMD EPYC), summing to 11 min.", "Together these used 22 vCPU-hours.", "These runs were for 6 cuts of its faces together."]}}